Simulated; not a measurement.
{"formula": "K2TbDySe4", "space_group": "P2/m", "property": "relaxed structure and formation energy", "method": {"name": "r²SCAN+rVV10", "program": "our DFT code"}, "notes": ["A learned potential took the relaxation's first steps, and DFT finished it. No distortion of lower symmetry was looked for, except any that an order of spins or orbitals brings, so the crystal may be unstable against one.", "The hull is built from a list of measured and predicted phases of these elements, in the same method. Most of those were relaxed by a learned potential and then loosely by DFT, which in a few left the potential's cell as it was.", "A label such as K1 counts that element's sites, in the structure's order.", "The formation energy is relative to bcc K, hcp Tb (taken without spin, though weak 5d moments would lower that metal by about 20 meV per atom in r²SCAN with 4f frozen), hcp Dy (taken without spin, though weak 5d moments would lower that metal by about 20 meV per atom in r²SCAN with 4f frozen) and trigonal Se.", "Our list of phases has no other structure of this formula, so none was compared.", "Tb and Dy are calculated as trivalent, with their 4f electrons held in the core, so those moments and levels are left out. Their PAW files are pslibrary's, regenerated with an added f projector that was set by agreement with VASP.", "Holding 4f in the core leaves false steps in formation energy from one lanthanide to the next. The energy above the hull mostly cancels these steps. A frozen 4f shell overstates the lanthanides' contraction. In our r²SCAN tests against measured cells, insulators' volumes were typically 2% too large with Pr or Nd and 1 to 2% too small with Dy to Tm, against 0.5% too large with Y, La or Lu.", "The gap in r²SCAN+rVV10 is usually too narrow, but the 4f levels that are left out, above all Pr's and Tb's, can really lie inside a wide gap, and make the real one narrower still."], "structure": {"cell": {"a": 7.233, "b": 4.174, "c": 7.929, "beta": 107.7}, "sites": [["K", "1a", 0, 0, 0], ["K", "1e", 0.5, 0.5, 0], ["Tb", "1f", 0, 0.5, 0.5], ["Dy", "1g", 0.5, 0, 0.5], ["Se", "2m", 0.2372, 0, 0.7083], ["Se", "2n", 0.265, 0.5, 0.2922]], "relaxed_in": "r²SCAN+rVV10", "before_relaxation": {"source": "a calculated one from the Alexandria database", "space_group": "P2/m", "cell": {"a": 7.312, "b": 4.222, "c": 8.062, "beta": 107.6}, "sites": [["K", "1a", 0, 0, 0], ["K", "1e", 0.5, 0.5, 0], ["Tb", "1f", 0, 0.5, 0.5], ["Dy", "1g", 0.5, 0, 0.5], ["Se", "2m", 0.2362, 0, 0.7057], ["Se", "2n", 0.2659, 0.5, 0.2948]]}}, "values": {"formation_energy_eV_per_atom": -2.059, "energy_above_hull_meV_per_atom": 0, "band_gap_eV": 2.22, "gap_is_direct": true, "least_direct_gap_eV": 2.22, "density_g_per_cm3": 5.21, "volume_Å3_per_atom": 28.51, "magnetic_order_without_4f_moments": "none", "dimensions_of_bonding": 3, "is_polar": false, "nearest_neighbours_Å": {"Dy–Se": 2.87, "Tb–Se": 2.88, "K–Se": 3.26}, "neighbours": {"K1": "6 Se at 3.27 Å [KSe₆ octahedron, angles 79 to 101°]", "K2": "6 Se at 3.26 Å [KSe₆ octahedron, angles 79 to 101°]", "Tb": "6 Se at 2.88 Å [TbSe₆ octahedron, angles 87 to 93°]", "Dy": "6 Se at 2.87 Å [DySe₆ octahedron, angles 87 to 93°]", "Se1": "1 Dy at 2.87 Å, 2 Tb at 2.88 Å and 3 K (2 at 3.26 and 1 at 3.27 Å)", "Se2": "2 Dy at 2.87 Å, 1 Tb at 2.88 Å and 3 K (1 at 3.26 and 2 at 3.27 Å)"}, "lowest_mixture_of_other_formulas": [{"formula": "KDySe2", "space_group": "R-3m", "share_of_atoms": 0.5, "formation_energy_eV_per_atom": -2.059, "structure_is_by_analogy": true}, {"formula": "KTbSe2", "space_group": "R-3m", "share_of_atoms": 0.5, "formation_energy_eV_per_atom": -2.06, "structure_is_by_analogy": true}], "energy_above_that_mixture_meV_per_atom": 0}, "notes_on_the_results": {"notes": ["Through its 6 Se, Tb shares edges with 2 Tb and 4 Dy. Through its 6 Se, Dy shares edges with 4 Tb and 2 Dy. That count leaves out K.", "No moments survive from a start with parallel spins.", "The band gap is direct, at Γ. The conduction bands are as low at the zone-boundary point k = (0.5, 0.5, −0.5), to within 0.01 eV. Here k is in the reciprocal axes of the conventional cell."], "on_the_method": {"known_error": "On compounds with a large volume per atom in our tests, it missed measured formation enthalpies by 0.06 eV per atom and volumes by 1.7% on average. Its competing phases and elements may have used any of our builds. Put on one zero, their energies agreed within 0.13 meV per atom in nine of ten, but about one magnetic run in fifty ended in another state."}}, "run_times": {"relaxation_and_ground_state": ["The learned potential PET-OMat, first guess at the structure, which DFT may not use (8 atoms): 6 s on 4 vCPUs (Intel Xeon).", "Our DFT code, r²SCAN+rVV10 single point, 2 runs (8 atoms): 15 s (48 k-points, spin-polarised) and 25 s (168 k-points) on 4 vCPUs (Intel Xeon).", "Our DFT code, r²SCAN+rVV10 relaxation (8 atoms, 48 k-points, 5 steps): 23 s on 4 vCPUs (Intel Xeon).", "Our DFT code, r²SCAN+rVV10 single point with band energies (8 atoms, 48 k-points, bands at 96 k-points): 10 s on 16 vCPUs (Intel Xeon).", "Our DFT code, r²SCAN+rVV10 single point with band energies (8 atoms, 48 k-points, bands at 21 k-points): 17 s on 4 vCPUs (Intel Xeon).", "Together these used 8.4 vCPU-minutes."]}}